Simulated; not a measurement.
{"formula": "Sc4Ru2CuZn", "space_group": "R-3m", "property": "optical response and colour of a metal", "method": {"name": "r²SCAN", "program": "dft", "known_error": "In our tests on 21 metals, its reflectance near 633 nm missed the measured one by 4 percentage points in the median, but by 19 to 28 in copper, TiN and AuAl₂, and in an earlier test by 38 in VN."}, "notes": ["The spectrum is that of independent particles, without local fields or spin–orbit coupling. The free electrons' damping isn't calculated, but taken as 0.1 eV. The transitions between bands are smeared by 0.1 eV, and their lifetimes, which would smooth peaks and dips, are left out.", "A reflectance is a flat surface's at normal incidence, and the colour is that of its mirror reflection in daylight. They and ε are means over polarisations. The film is free-standing and has that mean ε, and the sunlight is AM1.5G. The sphere is far smaller than the wavelength, and a value for a range is a mean over photon energy. The dip is the lowest clear local minimum from 390 to 750 nm, and its place is only rough.", "The lowest plasmon is taken as the first energy at which ε₁ rises through zero with an ε₂ under 2, or under 5 if that zero is sharp. The strongest peak of energy loss can lie far higher. Over 8 eV ε₁ often grazes zero, so the plasmon can be many eV wide, and another zero could have counted. Its energy hasn't been tested against measurement."], "values": {"unscreened_plasma_energy_of_free_electrons_eV": 4.69, "polarisation_of_plasmon_and_onset": "none, as they are those of the mean ε", "lowest_plasmon_eV": 13.57, "interband_onset_eV": null, "reflectance_percent": {"450 nm": 45, "550 nm": 49, "633 nm": 44, "650 nm": 45}, "permittivity_at_633_nm": {"ε1": 1.9, "ε2": 13}, "dip_in_reflectance": {"wavelength_nm": 400, "reflectance_percent": 40}, "interband_ε2": {"0.5 eV": 34, "0.75 eV": 34, "1 eV": 31, "1.25 eV": 28, "1.5 eV": 18, "2 eV": 13, "3 eV": 11, "5 eV": 8.4}, "colour_CIELAB": {"L*": 75, "a*": -5, "b*": 3, "C*": 5}, "sunlight_absorbed_by_an_opaque_piece_percent": 43, "daylight_through_a_10_nm_film_percent": 29, "width_of_hyperbolic_range_eV": 0.0, "absorption_of_a_small_sphere_in_water_um2_per_um3": {"400 to 700 nm": 17, "700 to 1350 nm": 6.7}, "mean_interband_ε2_from_800_to_2500_nm": 29}, "structure": {"cell": {"a": 4.568, "c": 22.398}, "sites": [["Sc", "6c", 0, 0, 0.1234], ["Sc", "6c", 0, 0, 0.3736], ["Ru", "6c", 0, 0, 0.2495], ["Cu", "3a", 0, 0, 0], ["Zn", "3b", 0, 0, 0.5]], "relaxed_in": "r²SCAN", "starting_structure": "a calculated one from the Alexandria database"}, "ground_state": {"method": "r²SCAN", "program": "dft", "energy_above_hull_meV_per_atom": 31, "magnetic_order": "none"}, "notes_on_the_results": {"notes": ["The mean ε₁ first rises through zero at 1.86 eV, but with an ε₂ of 12 that is too damped to count as a plasmon. The lowest zero that is sharp, or has little loss, is the plasmon at 13.57 eV.", "Up to 8 eV, the mean ε₂ of the transitions between bands has local peaks of 16 at 2.2 eV and 16 at 4.6 eV. It is already over 1 at 0.3 eV, the lowest energy that is looked at, so no onset is given. A clear window, in which it stays under 1 just above the plasmon, is looked for only where the plasmon lies under 5 eV.", "Between 0.5 and 5 eV, a small sphere of it in water absorbs with its most prominent peak at 4.32 eV, where its cross-section for each volume is 36 μm² per μm³ and ε is −0.25 + 12i for the polarisation that absorbs most. By 5 eV that cross-section has risen further, to 62. The sphere's plasmon needs ε₁ near −3.5 and a small ε₂."]}, "run_times": {"this_property": ["r²SCAN single point with independent-particle optics (8 atoms, 500 k-points, 126 bands, k·p interpolation between the k-points): 81 s on 4 vCPUs (AMD EPYC)."]}}